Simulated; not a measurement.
{"formula": "Ag3NbSe2S2", "space_group": "Cmm2", "property": "point defect", "of": {"defect": "Ag vacancy", "site": ["Ag", "4c", 0.25, 0.25, 0.4981]}, "method": {"name": "r²SCAN+rVV10 supercell at one k-point, searched from several starting structures in PBEsol, corrected for its size, and set against HSE06's band edges", "program": "VASP 6.6.1, with our DFT code for the band edges and the permittivity, and pydefect 0.10.1 for the correction"}, "notes": ["The remaining notes are on the crystal's structure and ground state.", "r²SCAN+rVV10 puts Cu's and Ag's filled d levels too high, so such a compound's gap is typically 0.6 to 1.1 eV too narrow, and can close."], "caution": "Some of these results are doubtful; see the notes after them.", "structure": {"cell": {"a": 8.347, "b": 8.773, "c": 6.051}, "sites": [["Ag", "2a", 0, 0, 0], ["Ag", "4c", 0.25, 0.25, 0.4981], ["Nb", "2a", 0, 0, 0.4995], ["Se", "4d", 0.2452, 0, 0.7348], ["S", "4e", 0, 0.2163, 0.2748]], "relaxed_in": "r²SCAN+rVV10", "starting_structure": "a calculated one from the Open Quantum Materials Database"}, "values": {"host_band_gap_eV": 2.28, "stable_charges": [0, -1], "further_charges_may_be_stable": true, "transition_levels": [{"charges": "0/-1", "above_valence_band_eV": null, "below_conduction_band_eV": null}], "formation_energy_with_fermi_level_at_valence_band_top_eV": {"0": null, "-1": 1.35}, "formation_energy_with_fermi_level_in_mid_gap_eV": 0.21, "growth_for_these_energies": {"favours_the_defect": "most", "chemical_potentials_from_elements_at_0_K_eV": {"Ag": -0.16}, "in_equilibrium_with": ["the phases into which the crystal would decompose, in its place", "solid AgSe₂ (structure by analogy)", "solid Ag₂Se from the Materials Project"]}}, "ground_state": {"method": "r²SCAN+rVV10", "program": "our DFT code", "energy_above_hull_meV_per_atom": 60, "magnetic_order": "none"}, "notes_on_the_results": {"notes": ["Charges from +1 to −1 were calculated, in a supercell of 48 atoms whose images lie 10.7 Å apart. There, at one mean-value k-point, away from Γ, VASP relaxed six defect structures with PBEsol, and then, with r²SCAN+rVV10, the best at each charge that the defect held. A relaxation stops, often at its first step in the second functional, once it is predicted to gain under 4 meV more in the first or 8 meV in the second, and that gain is counted. One that runs out of steps may have up to 50 meV left. The size correction (after Kumagai and Oba) uses a static permittivity of 5.5 to 5.7 by axis. Of two sites it is on the one that is lowest at a charge of −1, by 0.02 eV in PBEsol. Its other charges were started only there, and on another site its levels may differ.", "Aligned by the mean electrostatic potential, HSE06's valence-band top lies 0.34 eV below r²SCAN+rVV10's, and its conduction-band bottom 0.30 eV above r²SCAN+rVV10's, whose gap is 1.64 eV with the supercell's settings. Unless it is said below, a deep level stays put while those edges move, so its depth changes by that edge's shift.", "The level (0/−1) isn't settled: at a charge of 0, no state was found that holds its hole, but with a calculated band mass of 0.7 free-electron masses that would be bound too tightly for a hydrogen-like model. It isn't known whether the defect can turn positive.", "At a charge of −1, its 2 nearest S (at first 2.50 Å away) move about 0.15 Å inwards, its 2 nearest Se (at first 2.62 Å away) move about 0.15 Å inwards, and its 2 nearest Nb (at first 3.03 Å away) move by under 0.05 Å on average.", "These energies put the crystal 60 meV per atom above its competing phases of other formulas, so it is taken as level with them, which narrows the chemical potentials' range or fixes them.", "These further numbers aren't settled. With a calculated band mass of 0.7 free-electron masses, a hydrogen-like model would bind the hole at a charge of 0 by roughly 0.31 eV, though it doesn't hold for so tight an orbit.", "These numbers aren't settled, and are only for information. With the Fermi level at the valence-band top, the formation energy came out at 1.10 eV or less at a charge of 0. A bound isn't a run's energy, but that of the next charge with a weakly bound carrier added.", "With the Fermi level less than 0.93 eV below the conduction-band bottom its energy is below zero, so it would form until it had pushed the Fermi level back. No growth is in equilibrium with so unstable a crystal. Its own atoms' chemical potentials are on average 0.06 eV higher than those that are used, and one element's may be many times that, which would shift the formation energies, but not the levels."], "on_the_method": {"known_error": "This sort of defect wasn't checked systematically, but donors' levels deeper than 0.1 eV were 0.4 eV from measured ones on average, and anion vacancies' 0.6 eV; formation energies were 0.5 eV off for Schottky and Frenkel pairs, nearly all in halides, and a like calculation of neutral oxygen vacancies was 0.8 eV off."}}, "run_times": {"this_property": ["Our DFT code, r²SCAN single point, 2 runs (8 atoms): 8 s (48 k-points) and 15 s (180 k-points) on 4 vCPUs (AMD EPYC).", "Our DFT code, r²SCAN single point with band energies, 3 runs (8 atoms, 48 k-points): from 15 s (bands at 7 k-points) to 20 s (bands at 70 k-points) on 4 vCPUs (AMD EPYC), summing to 52 s.", "Our DFT code, HSE06 single point with band energies (8 atoms, 54 k-points, bands at 4 k-points): 70 s on 16 vCPUs (AMD EPYC).", "Our DFT code, r²SCAN single point with band energies (8 atoms, 108 k-points, bands at 4 k-points): 11 s on 4 vCPUs (AMD EPYC).", "Our DFT code, r²SCAN DFPT Γ-point phonons, permittivity and Born charges with their ground state (8 atoms, 105 k-points, further k-points of its own for the field's response): 35 s on 16 vCPUs (AMD EPYC).", "pydefect, finite-size charge corrections, 6 runs: 2 to 3 s each on 4 vCPUs (AMD EPYC), summing to 13 s.", "Its runs, timed or not, include those on the perfect crystal, and any on an element, but not those behind its hull of competing phases."]}}